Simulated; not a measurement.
{"formula": "CaCu8Sb4", "space_group": "I4/m", "property": "electric field gradients and quadrupole couplings", "method": {"name": "r²SCAN", "program": "dft", "known_error": "In our tests on 74 crystals, 83 quadrupole couplings of various elements lay typically 10% from the measured ones, and within 25% four times in five, though small ones can be far off."}, "notes": ["The gradients are for atoms at rest. Vzz is the tensor's principal value of largest size. A coupling is the size of eQVzz/h, for the isotope's tabulated quadrupole moment Q (Stone, IAEA, INDC(NDS)-0833, 2021). A site's number counts its element's sites in the structure's order.", "Spin–orbit coupling is left out, which can move the gradients at and beside Sb. In our tests it moved some heavy elements' by next to nothing, and Bi's in Bi₂Se₃ by over half."], "caution": "Some of these results are doubtful; see the notes after them.", "structure": {"cell": {"a": 10.884, "c": 3.947}, "sites": [["Ca", "2a", 0, 0, 0], ["Cu", "8h", 0.021, 0.3849, 0], ["Cu", "8h", 0.2025, 0.6811, 0], ["Sb", "8h", 0.2599, 0.4383, 0]], "relaxed_in": "r²SCAN", "starting_structure": "a guess, made by putting other elements into a known structure and scaling its cell"}, "values": {"sites": {"Ca": {"Vzz_1e21_V_per_m2": -1.03, "asymmetry": 0.0, "isotope": "43Ca", "quadrupole_coupling_size_MHz": 1.02, "highest_NQR_line_MHz": 0.218}, "Cu1": {"Vzz_1e21_V_per_m2": 1.42, "asymmetry": 0.15, "Vzz_axis": "at right angles to c (towards a neighbouring Cu)", "isotope": "63Cu", "quadrupole_coupling_size_MHz": 7.53, "highest_NQR_line_MHz": 3.78}, "Cu2": {"Vzz_1e21_V_per_m2": 1.43, "asymmetry": 0.48, "Vzz_axis": "at right angles to c", "isotope": "63Cu", "quadrupole_coupling_size_MHz": 7.61, "highest_NQR_line_MHz": 3.95}, "Sb": {"Vzz_1e21_V_per_m2": -5.67, "asymmetry": 0.18, "isotope": "121Sb", "quadrupole_coupling_size_MHz": 74.4, "highest_NQR_line_MHz": 22.2}}}, "ground_state": {"method": "r²SCAN", "program": "dft", "energy_above_hull_meV_per_atom": 76, "magnetic_order": "none"}, "notes_on_the_results": {"notes": ["By Löwdin's projections, Cu1's d orbitals hold 9.79 electrons, and dxy + dx²−y² − (dxz + dyz)/2 − dz² is −0.03, with z along the axis of Vzz; Cu2's d orbitals hold 9.79 electrons, and dxy + dx²−y² − (dxz + dyz)/2 − dz² is −0.01, with z along the axis of Vzz. These counts move charge from anions to cations, so they compare only between sites with like neighbours, and to about 0.03 electron. A positive imbalance makes Vzz more positive, but uneven p orbitals, which aren't counted, often outweigh it.", "At Ca and Sb, a coarser mesh of k-points may change the gradient by up to a quarter, or by 0.04 × 10²¹ V/m² where it is small."]}, "run_times": {"this_property": ["r²SCAN single point with electric field gradients, 2 runs (13 atoms): 7 s (375 k-points) and 15 s (1,029 k-points) on 16 vCPUs (AMD EPYC).", "r²SCAN single point (13 atoms, 375 k-points): 22 s on 16 vCPUs (Intel Xeon).", "Together these used 12 vCPU-minutes."]}}